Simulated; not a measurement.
{"formula": "KCuZrCl6", "space_group": "P-31c", "property": "spin–orbit splittings at the band edges", "method": {"name": "r²SCAN with spin–orbit coupling", "program": "dft", "known_error": "In our tests on 11 semiconductors with no atom heavier than tellurium, r²SCAN's split-off energies were typically 5% under the measured ones (in Carrier and Wei, arXiv:cond-mat/0403409), while its gaps are usually too narrow, and its spin splittings have had only one test against measurement (Sakano et al., arXiv:1205.3005)."}, "notes": ["The bands, and so the gap, were made self-consistent with spin–orbit coupling, with no atom moved.", "The crystal has an inversion, which with time reversal keeps every level twofold, so no band's spins are split.", "The remaining notes are on the crystal's structure and ground state.", "r²SCAN binds monovalent Cu in halides too weakly against divalent Cu and the metal, by 0.3 to 0.5 eV for each Cu atom in our tests against measurement. So it makes the real CuCl, CuBr and CuI unstable, and halides with less Cu too stable.", "r²SCAN+rVV10 puts Cu's and Ag's filled d levels too high, so such a compound's gap is typically 1 to 2 eV too narrow, and can close."], "structure": {"cell": {"a": 6.447, "c": 13.546}, "sites": [["K", "2b", 0, 0, 0], ["Cu", "2c", "1/3", "2/3", 0.25], ["Zr", "2d", "2/3", "1/3", 0.25], ["Cl", "12i", 0.0045, 0.3692, 0.6444]], "relaxed_in": "r²SCAN+rVV10", "starting_structure": "a calculated one from the Alexandria database"}, "values": {"r²SCAN_gap_without_the_coupling_eV": 1.21, "r²SCAN_gap_with_the_coupling_eV": 1.18, "valence_top_at": "Γ", "conduction_bottom_at": "Γ", "valence_spin_splitting_meV": 0, "valence_spin_splitting_coefficient_α_eV_Å": 0, "conduction_spin_splitting_meV": 0, "conduction_spin_splitting_coefficient_α_eV_Å": 0}, "ground_state": {"method": "r²SCAN+rVV10", "program": "dft", "energy_above_hull_meV_per_atom": 55, "magnetic_order": "none"}, "notes_on_the_results": {"notes": ["Without the coupling, neither edge is a threefold level that lies clear of the other bands, so no split-off energy is given."]}, "run_times": {"this_property": ["r²SCAN single point, 2 runs (18 atoms): 6 s (32 k-points) and 11 s (108 k-points) on 4 vCPUs (AMD EPYC).", "r²SCAN single point with band energies (18 atoms, 32 k-points, bands at 38 k-points): 6 s on 16 vCPUs (AMD EPYC).", "r²SCAN single point with band energies (18 atoms, 32 k-points, bands at 15 k-points): 8 s on 4 vCPUs (AMD EPYC).", "r²SCAN+SOC single point with band energies (18 atoms, 32 k-points, with a search for the band edges over many further k-points): 8 s on 16 vCPUs (AMD EPYC).", "Together these used 5.4 vCPU-minutes."]}}